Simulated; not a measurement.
{"formula": "NaTlZrBr6", "space_group": "P-31c", "property": "relaxed structure and formation energy", "method": {"name": "r²SCAN+rVV10", "program": "our DFT code"}, "notes": ["A learned potential took the relaxation's first steps, and DFT finished it. No distortion of lower symmetry was looked for, except any that an order of spins or orbitals brings, so the crystal may be unstable against one.", "The values with spin–orbit coupling rest on a further run, with no atom moved. All the others leave it out. In our tests on six compounds, our DFT code and VASP differed by 0.01 eV per atom on average in the coupling's effect on the formation energy.", "The hull is built from a list of measured and predicted phases of these elements, in the same method. Most of those were relaxed by a learned potential and then loosely by DFT, which in a few left the potential's cell as it was.", "In our tests the cohesive energies of 22 transition metals missed by 0.4 eV per atom on average, and a compound carries its elements' errors in proportion.", "Without spin–orbit coupling, which lowers free atoms of Tl, Pb, Bi and Po, the cohesive energy is too high.", "Our list of phases has no other structure of this formula, so none was compared.", "The gap of a halide in r²SCAN+rVV10 is typically 25 to 35% too narrow, by our tests."], "values": {"formation_energy_eV_per_atom": -1.488, "energy_above_hull_meV_per_atom": 37, "cohesive_energy_eV_per_atom": 3.53, "band_gap_eV": 2.37, "gap_is_direct": false, "least_direct_gap_eV": 2.56, "density_g_per_cm3": 4.34, "volume_Å3_per_atom": 33.9, "magnetic_order": "none", "formation_energy_with_spin_orbit_eV_per_atom": -1.466, "band_gap_with_spin_orbit_eV": 2.32, "least_direct_gap_with_spin_orbit_eV": 2.51, "dimensions_of_bonding": 3, "is_polar": false, "nearest_neighbours_Å": {"Zr–Br": 2.64, "Na–Br": 2.91, "Tl–Br": 3.25}, "neighbours": {"Na": "6 Br at 2.91 Å [NaBr₆ octahedron, angles 77 to 96°]", "Tl": "6 Br at 3.25 Å [TlBr₆ octahedron, angles 87 to 93°]", "Zr": "6 Br at 2.64 Å [ZrBr₆ octahedron, angles 86 to 96°]", "Br": "1 Zr at 2.64 Å, 1 Na at 2.91 Å and 1 Tl at 3.25 Å"}, "lowest_mixture_of_other_formulas": [{"formula": "Na2ZrBr6", "space_group": "P-31m", "share_of_atoms": 0.5, "formation_energy_eV_per_atom": -1.689, "structure_is_by_analogy": true}, {"formula": "Tl2ZrBr6", "space_group": "P2_1/c", "share_of_atoms": 0.5, "formation_energy_eV_per_atom": -1.362, "structure_is_from": "Alexandria"}], "energy_above_that_mixture_meV_per_atom": 37}, "structure": {"cell": {"a": 7.292, "c": 13.253}, "sites": [["Na", "2c", "1/3", "2/3", 0.25], ["Tl", "2b", 0, 0, 0], ["Zr", "2d", "2/3", "1/3", 0.25], ["Br", "12i", 0.0285, 0.3865, 0.6335]], "relaxed_in": "r²SCAN+rVV10", "before_relaxation": {"source": "a calculated one from the Alexandria database", "space_group": "P-31c", "cell": {"a": 7.451, "c": 13.841}, "sites": [["Na", "2c", "1/3", "2/3", 0.25], ["Tl", "2b", 0, 0, 0], ["Zr", "2d", "2/3", "1/3", 0.25], ["Br", "12i", 0.0338, 0.3866, 0.6382]]}}, "notes_on_the_results": {"notes": ["Through its 6 Br, Na shares edges with 3 Zr, and corners with 6 Tl. Through its 6 Br, Tl shares corners with 6 Na and 6 Zr. Through its 6 Br, Zr shares edges with 3 Na, and corners with 6 Tl.", "The formation energy is relative to bcc Na, hcp Tl, ω-Zr (lower in r²SCAN+rVV10 than its usual form) and solid Br₂.", "No moments survive from a start with parallel spins.", "The band gap is indirect, from Γ to M. The least direct gap lies at Γ."], "on_the_method": {"known_error": "On compounds with a large volume per atom in our tests, it missed measured formation enthalpies by 0.06 eV per atom and volumes by 1.7% on average. Its competing phases and elements may have used any of our builds. Put on one zero, their energies agreed within 0.13 meV per atom in nine of ten, but about one magnetic run in fifty ended in another state."}}, "run_times": {"relaxation_and_ground_state": ["The learned potential PET-MAD, first guess at the structure, which DFT may not use (18 atoms): 11 s on 4 vCPUs (AMD EPYC).", "Our DFT code, r²SCAN+rVV10 single point (18 atoms, 32 k-points, spin-polarised): 6 s on 16 vCPUs (AMD EPYC).", "Our DFT code, r²SCAN+rVV10 single point (18 atoms, 12 k-points): 7 s on 4 vCPUs (AMD EPYC).", "Our DFT code, r²SCAN+rVV10 relaxation, 3 runs (18 atoms): from 10 s (75 k-points, 2 steps) to 13 s (32 k-points, 7 steps) on 16 vCPUs (Intel Xeon), summing to 34 s.", "Our DFT code, r²SCAN+rVV10 single point with band energies, 2 runs (18 atoms, 32 k-points): 6 s (bands at 25 k-points) and 7 s (bands at 9 k-points) on 16 vCPUs.", "Our DFT code, r²SCAN+rVV10+SOC single point with band energies (18 atoms, 12 k-points, bands at 8 k-points): 17 s on 16 vCPUs (Intel Xeon).", "Together these used 20 vCPU-minutes."]}}